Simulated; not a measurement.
{"material": "amorphous Al₇₆Hf₁₃Zr₁₁ oxynitride with 37% N", "family": "amorphous high-κ oxides", "design": {"base": "Al", "second": "Hf", "second_percent": 13, "third": "Zr", "third_percent": 11, "fourth": null, "fourth_percent": 0, "nitrogen": 37}, "nominal_atomic_percent": {"Al": 32.11, "Hf": 5.49, "N": 21.37, "O": 36.39, "Zr": 4.65}, "method": "One cell of this glass, which learned potentials quenched from the melt and DFT then relaxed. One cell's values scatter about the glass's. Springs kept the hot anions from pairing. So fast a quench leaves more disorder than a real glass has, and the composition may really crystallise or unmix. VASP then calculated the cells in r²SCAN+rVV10 at one k-point, without spin. A cell counts as relaxed if no force is over 0.15 eV/Å. A learned potential proposes how the ions follow a strain or a field, and directions in which it slides are pinned. That can leave one cell's modulus a fifth too high. The moduli are Voigt's averages, an upper bound. Neighbours are counted within 1.32 times the cation's usual distance to its three nearest anions, and their means are over the cations. The mean bond length averages each kind of bond's median. The formation energy is from the elements' crystals and molecules, whose runs had their own cutoff and k-meshes, with no correction. The electrons' responses are plain r²SCAN's. The spectrum is of independent electrons on a finer mesh, with the empty bands raised by HSE06's shift. Tauc's line is fitted where α is 30,000 to 200,000 per cm, and no gap is given where it ends well below the cells' lowest transitions. The index is at 633 nm, from ε∞ in a finite field, with that spectrum's dispersion.", "check_against_measurements": {"summary": "Against measurements on dense films and bulk glasses of oxides and oxynitrides, this method's mean error, and its root-mean-square error in a change, were: density 1% low and 5% (45 cases); Young's modulus 18% low and 21% (29 cases); index 1% high and 3% (34 cases); dielectric constant κ 3% low and 37% (76 cases); Tauc gap 13% low and 23% (31 cases, and 1 with no value). Over amorphous materials of all sorts, they were 1% high and 2% for 50 bond lengths, and 1% high and 13% for 53 coordination numbers. No formation energy or thermal conductivity was compared.", "properties": {"density": {"bar": "met", "least_change_taken_as_resolved": "12%"}, "Young's modulus": {"bar": "missed, with an error in a change of 21% (23% among films), against a bar of 11% and 64% for predicting no change", "least_change_taken_as_resolved": "26%"}, "refractive index": {"bar": "missed, with an error in a change of 4.1% among films, against a bar of 3.5% and 19% for predicting no change", "least_change_taken_as_resolved": "7%"}, "dielectric constant κ": {"bar": "missed, with an error in a change of 37% (45% among films), against a bar of 15% and 90% for predicting no change", "least_change_taken_as_resolved": "57%"}, "Tauc gap": {"bar": "missed, with an error in a change of 23%, against a bar of 9% and 39% for predicting no change", "least_change_taken_as_resolved": "26%"}, "mean bond length": {"bar": "missed, with an error in a change of 2.7% among films, against a bar of 2% and 22% for predicting no change", "least_change_taken_as_resolved": "4%"}, "mean coordination number": {"bar": "missed, with an error in a change of 13% (15% among films), against a bar of 10% and 69% for predicting no change", "least_change_taken_as_resolved": "17%"}}}, "atoms_in_the_cell": {"Al": 34, "Hf": 6, "N": 22, "O": 38, "Zr": 4}, "density_g_per_cm3": 4.324, "youngs_modulus_gpa": 150.024, "mean_coordination": 4.477, "mean_bond_length_angstrom": 1.917, "formation_energy_ev_per_atom": -2.544, "bulk_modulus_gpa": 118.807, "shear_modulus_gpa": 58.169, "failures": [], "structure_from_the_learned_potential": {"cubic_cell_side_angstrom": 10.804, "positions_angstrom": {"Al": [[4.868, 2.211, 6.191], [0.615, 1.923, 8.749], [4.552, 6.265, 0.609], [6.813, 4.847, 5.36], [2.995, 8.746, 4.278], [6.034, 10.036, 7.871], [9.121, 2.739, 10.783], [1.466, 0.582, 3.45], [4.114, 4.822, 6.454], [8.367, 1.347, 8.771], [0.324, 3.713, 2.172], [4.265, 5.908, 3.632], [10.0, 0.033, 0.402], [4.3, 9.143, 10.281], [8.035, 9.077, 9.467], [8.026, 4.278, 8.756], [8.009, 2.776, 6.112], [1.537, 9.566, 0.821], [5.88, 6.654, 9.077], [2.907, 9.214, 7.532], [0.547, 10.238, 5.775], [8.531, 8.328, 1.825], [0.327, 9.06, 2.978], [3.306, 6.355, 8.659], [2.876, 3.106, 3.702], [4.661, 0.704, 3.278], [0.775, 5.099, 6.838], [4.163, 0.962, 8.816], [2.57, 3.435, 8.201], [5.031, 9.911, 5.264], [2.508, 4.424, 0.252], [5.57, 8.541, 2.405], [1.897, 6.463, 2.376], [6.96, 5.633, 2.233]], "Hf": [[7.927, 2.757, 2.809], [5.763, 3.224, 0.085], [8.215, 9.067, 4.763], [8.681, 6.623, 7.349], [9.832, 5.608, 0.537], [10.745, 2.794, 5.378]], "N": [[8.952, 2.461, 4.564], [8.048, 4.595, 6.861], [4.335, 7.343, 9.983], [7.741, 5.002, 3.801], [7.24, 9.278, 2.847], [1.438, 9.618, 4.281], [0.457, 10.702, 1.913], [8.653, 9.467, 0.354], [0.289, 5.575, 2.337], [9.41, 3.64, 1.584], [4.501, 9.541, 3.51], [10.011, 1.362, 9.785], [4.239, 9.919, 8.592], [0.805, 3.273, 7.422], [3.871, 3.37, 0.699], [7.483, 2.748, 9.658], [3.021, 1.435, 2.83], [5.356, 6.647, 2.287], [9.64, 8.137, 3.367], [2.442, 1.78, 9.155], [8.321, 6.551, 1.442], [6.211, 1.376, 2.502]], "O": [[3.094, 10.13, 0.389], [4.831, 5.998, 7.743], [5.157, 5.544, 5.136], [9.228, 8.416, 8.347], [2.547, 4.844, 9.346], [5.399, 1.063, 7.51], [4.233, 3.363, 7.574], [3.645, 3.259, 5.268], [5.578, 9.28, 0.737], [0.169, 6.861, 10.32], [6.332, 3.083, 5.623], [6.524, 9.607, 6.116], [6.602, 8.336, 8.667], [2.504, 5.406, 6.873], [1.026, 2.977, 3.61], [8.243, 7.204, 5.511], [8.605, 1.245, 1.194], [9.529, 4.313, 9.768], [7.441, 10.658, 8.867], [5.605, 5.198, 10.379], [10.738, 4.948, 5.251], [0.927, 1.069, 5.177], [2.906, 7.07, 3.785], [4.933, 1.268, 10.419], [2.276, 7.725, 8.259], [8.904, 1.804, 7.204], [3.673, 8.982, 5.954], [10.642, 6.415, 7.535], [0.486, 9.674, 10.23], [1.274, 3.257, 0.745], [7.596, 6.025, 8.982], [6.622, 3.982, 1.696], [4.754, 0.823, 5.059], [1.236, 9.832, 7.33], [3.124, 4.709, 3.109], [1.421, 8.151, 1.868], [9.635, 10.009, 5.611], [2.816, 5.999, 0.945]], "Zr": [[0.372, 8.158, 8.891], [2.98, 1.64, 0.592], [9.561, 6.025, 3.783], [6.953, 10.772, 1.276]]}}, "structure_relaxed_by_dft": {"cubic_cell_side_angstrom": 10.788, "positions_angstrom": {"Al": [[4.866, 2.209, 6.181], [0.629, 1.892, 8.729], [4.542, 6.238, 0.605], [6.814, 4.876, 5.356], [2.976, 8.747, 4.269], [6.032, 10.009, 7.853], [9.124, 2.734, 10.752], [1.434, 0.605, 3.45], [4.119, 4.807, 6.445], [8.374, 1.345, 8.733], [0.312, 3.694, 2.175], [4.249, 5.906, 3.63], [9.984, 0.027, 0.399], [4.29, 9.112, 10.264], [8.024, 9.062, 9.452], [8.035, 4.276, 8.739], [7.991, 2.795, 6.097], [1.531, 9.549, 0.825], [5.874, 6.632, 9.076], [2.903, 9.21, 7.527], [0.536, 10.225, 5.782], [8.51, 8.322, 1.824], [0.313, 9.051, 2.975], [3.3, 6.329, 8.621], [2.854, 3.106, 3.706], [4.647, 0.705, 3.261], [0.782, 5.089, 6.841], [4.17, 0.956, 8.808], [2.574, 3.417, 8.195], [5.016, 9.905, 5.249], [2.493, 4.413, 0.254], [5.557, 8.533, 2.4], [1.887, 6.446, 2.378], [6.947, 5.631, 2.231]], "Hf": [[7.919, 2.749, 2.786], [5.777, 3.204, 0.091], [8.188, 9.053, 4.757], [8.662, 6.631, 7.345], [9.811, 5.604, 0.534], [10.714, 2.791, 5.405]], "N": [[8.929, 2.481, 4.544], [8.045, 4.598, 6.849], [4.316, 7.315, 9.959], [7.733, 5.007, 3.792], [7.223, 9.276, 2.838], [1.417, 9.614, 4.281], [0.449, 10.689, 1.912], [8.638, 9.452, 0.354], [0.28, 5.554, 2.339], [9.397, 3.638, 1.558], [4.479, 9.538, 3.496], [10.001, 1.345, 9.765], [4.242, 9.897, 8.582], [0.817, 3.26, 7.419], [3.874, 3.361, 0.671], [7.484, 2.741, 9.629], [3.003, 1.436, 2.827], [5.344, 6.641, 2.283], [9.614, 8.124, 3.369], [2.448, 1.757, 9.141], [8.309, 6.547, 1.449], [6.178, 1.39, 2.457]], "O": [[3.092, 10.113, 0.393], [4.845, 5.971, 7.731], [5.148, 5.544, 5.126], [9.215, 8.404, 8.331], [2.548, 4.826, 9.335], [5.397, 1.049, 7.49], [4.236, 3.346, 7.571], [3.63, 3.259, 5.272], [5.571, 9.254, 0.725], [0.183, 6.852, 10.313], [6.319, 3.107, 5.622], [6.51, 9.583, 6.095], [6.592, 8.317, 8.653], [2.512, 5.408, 6.881], [1.004, 2.948, 3.613], [8.206, 7.188, 5.506], [8.592, 1.25, 1.191], [9.536, 4.301, 9.747], [7.449, 10.64, 8.827], [5.623, 5.187, 10.377], [10.736, 4.936, 5.252], [0.915, 1.072, 5.194], [2.894, 7.069, 3.786], [4.95, 1.245, 10.413], [2.279, 7.714, 8.24], [8.927, 1.828, 7.168], [3.652, 8.989, 5.943], [10.626, 6.41, 7.517], [0.487, 9.661, 10.218], [1.286, 3.224, 0.764], [7.602, 6.018, 8.987], [6.61, 3.978, 1.71], [4.767, 0.835, 5.035], [1.23, 9.831, 7.339], [3.097, 4.71, 3.112], [1.41, 8.138, 1.872], [9.609, 9.987, 5.619], [2.808, 5.982, 0.95]], "Zr": [[0.376, 8.145, 8.875], [2.975, 1.629, 0.603], [9.549, 6.013, 3.778], [6.934, 10.766, 1.235]]}}, "run_times": ["melt and quench on the learned potential PET-MAD-S 1.6 (with VASP's single points, to correct its pressure), 6 runs (97 to 104 atoms): 2,750 to 5,029 s each on 4 vCPUs (AMD EPYC, Intel Xeon).", "r²SCAN+rVV10 relaxation in VASP, 6 runs (97 to 104 atoms): 207 to 479 s each on 16 vCPUs (AMD EPYC, Intel Xeon).", "r²SCAN response to a field in VASP, 4 runs (97 to 104 atoms): 1,164 to 2,483 s each on 16 vCPUs (AMD EPYC).", "r²SCAN+rVV10 force constants in VASP, 4 runs (97 to 104 atoms): 406 to 432 s each on 16 vCPUs (AMD EPYC, Intel Xeon).", "r²SCAN+rVV10 elastic constants in VASP, 6 runs (97 to 104 atoms): 642 to 1,101 s each on 16 vCPUs (AMD EPYC, Intel Xeon).", "HSE06 levels in VASP, 4 runs (97 to 104 atoms): 131 to 181 s each on 16 vCPUs (AMD EPYC, Intel Xeon).", "r²SCAN optical spectrum in VASP, 4 runs (97 to 104 atoms): 342 to 580 s each on 16 vCPUs (AMD EPYC, Intel Xeon)."]}